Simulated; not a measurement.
{"fragment": "RhCp(CO)", "formula": "RhC6H5O", "abbreviations": {"Cp": "cyclopentadienyl, C5H5"}, "face": "Rh(100)", "about": "Part of a network of reactions for the thermal atomic layer deposition of Rh on itself. The slab was cut from the crystal at rev-vdW-DF2's lattice (a = 3.811 Å), and is 7.6 Å thick, with its lowest 60% of atoms held. In rev-vdW-DF2 its surface energy is 14% above that of the lowest face that was tried, (111). In rev-vdW-DF2's tests of this slab with Cl, CO and an adatom, a finer k-mesh than the energies' moved an energy of adsorption by up to 0.01 eV (0.6%), a wider cell (where the site was the same) by 0.007 eV (0.4%), and more held layers by 0.02 eV (1.1%), where the percentages are of those energies' mean size.", "method": "Plane-wave PAW DFT. rev-vdW-DF2 made the structures and vibrations, from starts that learned potentials proposed, and r²SCAN+rVV10, optB88-vdW and RPBE are single points on those structures. optB88-vdW is close kin to rev-vdW-DF2, so their agreement shows little, and RPBE has no dispersion, so it binds large fragments too weakly. A star marks what is adsorbed. Each fragment is alone in its cell on a clean face, where a film that grows is crowded and rough. Energies are electronic, with no zero-point energy unless they say so. The slab is Rh80, with its lowest 48 atoms held, in a cell of 1.16 nm² by 25 Å, with a dipole correction. Its k-mesh is 2×2 shifted for structures and 3×3 for energies, which are extrapolated from a Gaussian smearing of 0.2 eV. Each energy had a search for lower electronic states. rev-vdW-DF2's also tested for a magnet, and the other methods have spin only where it found one. Free molecules and solids were relaxed in rev-vdW-DF2 too, in cells and meshes of their own, and each method has one cutoff for them and the slab. Atoms count as bonded within 1.22 times the sum of their covalent radii plus 0.1 Å, and hollows of different stacking aren't told apart. Wavenumbers are with the slab held still, so by the reduced mass the stretch of a bond to one of its atoms is too low, by up to about half where that atom is much the lighter.", "search": "The learned potential PET-MAD relaxed 112 starts, which were made by docking it at random sites. It then tried 96 changes to the lowest. Another learned potential relaxed 144 more starts. DFT relaxed 6 of the proposed structures. Its state came from none of those searches' starts, but from a second search or a saddle's descent.", "known_errors": ["Against 9 binding energies of H, O and small molecules on Ru, Rh and Ir, derived from measurements, the mean absolute error was 0.33 eV (29% of the mean size) in rev-vdW-DF2, 0.49 (43%) in r²SCAN+rVV10, 0.33 (29%) in optB88-vdW and 0.29 (25%) in RPBE. In rev-vdW-DF2, all of them were too strong. RPBE's error is mostly that of NH₃ and two alkanes, which it binds too weakly or not at all. In rev-vdW-DF2, 7 differences between them of over 0.2 eV (0.61 on average) were 25% off, and 100% had the right sign. So rev-vdW-DF2 missed our pass mark (0.2 eV and 25%, with differences under 50% off and 85% right in sign). Trends between faces are barely tested. No measured case had a halogen, a precursor or a large ligand, or was on Mo or a compound.", "In all 26 whole reactions that were checked against tabulated enthalpies (of metal halides, carbonyls and RuO₄), all four methods put the way from the gaseous precursor to the film too far uphill, by a mean 1.6 to 1.9 eV a molecule (47% to 57% of the mean size). Their spread doesn't show this error, and how it's shared among the steps is unknown.", "A random 75 early fragments were searched again, about three times as hard and from another seed. In rev-vdW-DF2 that found a state over 0.1 eV lower (3% of a mean formation energy) in 6 of them, by at most 0.8 eV. The larger ones among them had had about 50 to 65 starts on PET-MAD, where later ones have 112."], "first_starts_that_became_something_else_on_PET-MAD": {"Rh(cyclo[CCHCHCHCH])(CO)* + H*": 4, "RhH(cyclo[CCHCHCHCH])(CO)*": 2, "Rh(CO)* + (Cp)*": 1}, "formation_energy_eV": {"reaction": "Rh(solid) + 6 CH4(g) + H2O(g) → RhCp(CO)* + 10.5 H2(g)", "rev-vdW-DF2": 5.02, "r²SCAN+rVV10": 5.47, "optB88-vdW": 5.05, "RPBE": 7.52, "range": "2.50 eV, 43% of their mean size (0.45 eV without RPBE)", "signs": "agree"}, "in_rev-vdW-DF2": {"bonded": "Rh to 4 Rh; C to 1 Rh (×4); C to 2 Rh", "bonds_to_the_slab_Å": {"Rh1–Rh(s)": [2.5, 2.5, 2.75, 2.75], "C4–Rh(s)": [2.22], "C6–Rh(s)": [2.12], "C8–Rh(s)": [2.12], "C10–Rh(s)": [2.22], "C12–Rh(s)": [2.0, 2.0]}, "own_bonds_Å": {"Rh1–C2": 2.04, "C2–C4": 1.48, "C4–C6": 1.47, "C6–C8": 1.48, "C2–C10": 1.48, "C8–C10": 1.47, "Rh1–O13": 2.24, "C12–O13": 1.23}, "bader_charge_e": -0.49, "bader_charges_e": {"Rh1": 0.22, "C2": -0.12, "C4": -0.09, "C6": -0.1, "C8": -0.1, "C10": -0.09, "C12": 0.62, "O13": -1.1}, "work_function_eV": {"clean": 5.37, "with_it": 4.69}, "d_band_centre_of_the_bonded_atoms_when_clean_eV": -1.69, "largest_move_of_a_slab_atom_Å": 0.21, "wavenumbers_cm-1": "94 112 116 152 162 168 200 202 317 321 344 367 383 410 517 582 742 744 753 776 803 873 886 893 916 953 983 1013 1180 1231 1232 1278 1309 1482 2595 3001 3012 3066 3067", "poses_and_their_eV_above_it_on_the_structures_mesh": [["Rh to 4 Rh; C to 1 Rh (×4); C to 2 Rh", 0.0], ["Rh to 4 Rh; C to 1 Rh (×5)", 0.12], ["Rh to 4 Rh; C to 1 Rh (×4); C to 2 Rh", 0.2], ["Rh to 4 Rh; C to 2 Rh", 0.3]], "structure_Å": "Rh1 0.00 0.00 1.79; C2 0.00 -1.92 2.48; H3 0.00 -1.30 3.44; C4 1.19 -2.75 2.19; H5 2.15 -2.53 2.66; C6 0.74 -4.14 2.02; H7 1.29 -4.96 2.51; C8 -0.74 -4.14 2.02; H9 -1.29 -4.95 2.51; C10 -1.19 -2.75 2.19; H11 -2.15 -2.53 2.66; C12 0.00 2.78 1.34; O13 0.00 2.16 2.40; Rh(s) 1.39 -1.76 0.21; Rh(s) 1.44 0.92 -0.04; Rh(s) -1.39 -1.76 0.21; Rh(s) -1.44 0.92 -0.04; Rh(s) 1.34 -4.46 0.02; Rh(s) -1.34 -4.46 0.02; Rh(s) 1.34 3.58 0.09; Rh(s) -1.34 3.58 0.09"}, "notes_on_the_results": {"doubts": ["It has a ligand that touches its Rh only by another atom than the usual C, which is 2.82 Å away.", "It has a ring that lies on the slab, and holds its Rh by only one carbon, so it's well on the way to splitting."]}, "run_times": ["a search for a fragment's poses with the learned potential PET-MAD (93 atoms): 840 s on 16 vCPUs (AMD EPYC).", "relaxations with a learned potential, and not DFT (93 atoms): 30 s on one shared H100.", "rev-vdW-DF2 relaxation of a slab, 7 runs (80 to 93 atoms): 67 to 1,363 s each on 16 vCPUs (AMD EPYC, Intel Xeon).", "rev-vdW-DF2 single point on a slab, with a search for lower electronic states, 3 runs (80 to 93 atoms): 36 to 574 s each on 16 vCPUs (AMD EPYC, Intel Xeon).", "r²SCAN+rVV10 single point on a slab, with a search for lower electronic states, 2 runs (80 to 93 atoms): 157 to 260 s each on 16 vCPUs (AMD EPYC).", "optB88-vdW single point on a slab, with a search for lower electronic states, 2 runs (80 to 93 atoms): 97 to 129 s each on 16 vCPUs (Intel Xeon).", "RPBE single point on a slab, with a search for lower electronic states, 2 runs (80 to 93 atoms): 65 to 153 s each on 16 vCPUs (AMD EPYC, Intel Xeon).", "rev-vdW-DF2 force constants of an adsorbate by finite differences in the DFT code, 3 runs (93 atoms): 789 to 2,028 s each on 16 vCPUs (AMD EPYC, Intel Xeon)."]}